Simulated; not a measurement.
{"formula": "MgSiSe3", "space_group": "P2_1/c", "property": "Bader charges", "method": {"name": "r²SCAN+rVV10, with Bader's analysis of the density", "program": "our DFT code", "known_error": "In our tests on over 100 crystals, our DFT code's and VASP's mean charges of an element differed by 0.01 e in the median, and by about 0.3 e at most, in perchlorates, where our DFT code's match a calculation with all the electrons."}, "notes": ["Sites are numbered by element in the order of the structure's list, and are given only where an element's atoms differ by 0.05 e or more.", "A Bader charge is not an oxidation state: in a salt it's usually smaller, and in an alloy it also counts how the atoms share the space.", "Our own script averages the atoms' charges, and gives any maximum of the density on a bond between two like atoms of a non-metal or metalloid to those atoms.", "The remaining notes are on the crystal's structure and ground state.", "The gap in r²SCAN+rVV10 is typically 20 to 30% too narrow, by our tests."], "structure": {"cell": {"a": 6.73, "b": 6.97, "c": 11.86, "beta": 113.36}, "sites": [["Mg", "4e", 0.2513, 0.152, 0.2311], ["Si", "4e", 0.1336, 0.6069, 0.1225], ["Se", "4e", 0.1204, -0.0046, 0.7979], ["Se", "4e", 0.2184, 0.1546, 0.5248], ["Se", "4e", 0.3786, 0.6652, 0.6407]], "relaxed_in": "r²SCAN+rVV10", "starting_structure": "a calculated one from the Alexandria database"}, "values": {"mean_charges_e": {"Mg": 1.67, "Si": 2.2, "Se": -1.29}, "charges_of_unlike_sites_e": {"Se1": -1.33, "Se2": -1.22, "Se3": -1.32}, "mean_basin_volumes_Å3": {"Mg": 7.0, "Si": 8.2, "Se": 37.4}}, "ground_state": {"method": "r²SCAN+rVV10", "program": "our DFT code", "energy_above_hull_meV_per_atom": 94, "magnetic_order": "none"}, "run_times": {"this_property": ["Our DFT code, r²SCAN+rVV10 single point with Bader charges (20 atoms, 90 k-points): 27 s on 16 vCPUs (AMD EPYC)."]}}